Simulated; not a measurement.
{"formula": "Mo12NiAl3", "space_group": "Pmmm", "property": "electric field gradients and quadrupole couplings", "method": {"name": "r²SCAN", "program": "our DFT code", "known_error": "In our tests on 74 crystals, 83 quadrupole couplings of various elements lay typically 10% from the measured ones, and within 25% four times in five, though small ones can be far off."}, "notes": ["The gradients are for atoms at rest. Vzz is the tensor's principal value of largest size. A coupling is the size of eQVzz/h, for the isotope's tabulated quadrupole moment Q (Stone, IAEA, INDC(NDS)-0833, 2021). A site's number counts its element's sites in the structure's order.", "The gradient at Ni is less sure than the known error says. In our repeats of gradients over 0.3 × 10²¹ V/m² that passed our other checks, our DFT code's and VASP's sizes differed by over a quarter at 17 of 48 sites of Ni and 12 of 44 of Ir, against 4% of all others."], "caution": "Some of these results are doubtful; see the notes after them.", "values": {"sites": {"Mo1": {"Vzz_1e21_V_per_m2": 10.4, "asymmetry": 0.1, "isotope": "95Mo", "quadrupole_coupling_size_MHz": 5.51, "highest_NQR_line_MHz": 1.65}, "Mo2": {"Vzz_1e21_V_per_m2": 11.6, "asymmetry": 0.01, "isotope": "95Mo", "quadrupole_coupling_size_MHz": 6.17, "highest_NQR_line_MHz": 1.85}, "Mo3": {"Vzz_1e21_V_per_m2": 10.4, "asymmetry": 0.1, "isotope": "95Mo", "quadrupole_coupling_size_MHz": 5.54, "highest_NQR_line_MHz": 1.66}, "Mo4": {"Vzz_1e21_V_per_m2": 10.3, "asymmetry": 0.05, "isotope": "95Mo", "quadrupole_coupling_size_MHz": 5.5, "highest_NQR_line_MHz": 1.65}, "Mo5": {"Vzz_1e21_V_per_m2": 11.2, "asymmetry": 0.02, "isotope": "95Mo", "quadrupole_coupling_size_MHz": 5.95, "highest_NQR_line_MHz": 1.79}, "Ni": {"Vzz_1e21_V_per_m2": -1.24, "asymmetry": 0.68, "isotope": "61Ni", "quadrupole_coupling_size_MHz": 4.86, "highest_NQR_line_MHz": 2.61}, "Al1": {"Vzz_1e21_V_per_m2": -0.04, "asymmetry": 0.48, "Vzz_axis": "along b", "isotope": "27Al", "quadrupole_coupling_size_MHz": 0.156, "highest_NQR_line_MHz": 0.045}, "Al2": {"Vzz_1e21_V_per_m2": -0.02}}}, "structure": {"cell": {"a": 4.928, "b": 4.921, "c": 9.86}, "sites": [["Mo", "2i", 0.2484, 0, 0], ["Mo", "2j", 0.2515, 0, 0.5], ["Mo", "2r", 0, 0.5, 0.1243], ["Mo", "2r", 0, 0.5, 0.3747], ["Mo", "4v", 0.5, 0.2495, 0.2468], ["Ni", "1f", 0.5, 0.5, 0], ["Al", "1h", 0.5, 0.5, 0.5], ["Al", "2q", 0, 0, 0.2495]], "relaxed_in": "r²SCAN", "starting_structure": "a calculated one from the Materials Project"}, "ground_state": {"method": "r²SCAN", "program": "our DFT code", "energy_above_hull_meV_per_atom": 46, "magnetic_order": "none"}, "notes_on_the_results": {"notes": ["At Al2, a coarser mesh of k-points changes the gradient by 36%.", "By Löwdin's projections, Al1's p orbital along the axis of Vzz holds 0.81 electrons, and the two across it 0.81 each on average; Al2's p orbital along the axis of Vzz holds 0.81 electrons, and the two across it 0.81 each on average. These counts move charge from anions to cations, so they compare only between sites with like neighbours, and to about 0.03 electron. In our tests an imbalance of under 0.2 electron followed the gradient poorly.", "At Mo1, Mo2, Mo3, Mo4, Mo5 and Ni, a coarser mesh of k-points may change the gradient by up to a quarter, or by 0.04 × 10²¹ V/m² where it is small.", "At Al2 the asymmetry comes out as 0.21, with Vzz along c, and 27Al's coupling and highest NQR line as 0.078 and 0.023 MHz. Only Vzz is given as a value, and it shows only that the gradient is near zero, since in a metal so small a one may be mostly the k-mesh's noise."]}, "run_times": {"this_property": ["Our DFT code, r²SCAN single point with electric field gradients, 2 runs (16 atoms): 19 s (800 k-points) and 21 s (392 k-points) on 16 vCPUs.", "Our DFT code, r²SCAN single point (16 atoms, 392 k-points): 25 s on 16 vCPUs (Intel Xeon).", "Together these used 17 vCPU-minutes."]}}